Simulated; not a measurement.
{"property": "core-level binding energies and their shifts (XPS)", "surface": "bare α-Al₂O₃(0001)", "species": "SiH2(NMe2)2 (bis(dimethylamino)silane), adsorbed whole. 2 of its N are each bonded to 1 Al of the surface; its Si is bonded to 1 O of the surface. Within the slab 1 Al–O bond opened.", "structure_from": "r²SCAN+rVV10 in our DFT code relaxed it, after a search with a learned potential. It's the lowest structure found in which the adsorbate stays whole, and its reactions, which may lead lower, weren't searched for. In that functional it lies at -3.21 eV from the clean slab and the free adsorbate.", "series": ["Core levels after adsorption of the dimethylaminosilanes on bare α-Al₂O₃(0001), changing the number of amino groups", "Core levels after adsorption of the disubstituted silanes, SiH2X2, on bare α-Al₂O₃(0001), changing the group X", "Core levels after adsorption of SiH2(NMe2)2 on bare oxides, changing the oxide", "Core levels after adsorption of SiH2(NMe2)2 on α-Al₂O₃(0001), changing how the surface is ended"], "slab": "The slab was cut from the bulk crystal, with 4 Al–O₃–Al layers, of which the lowest is held. Its back is bare and relaxed. Here its cell has 56 Al, 84 O, Si, 14 H, 4 C and 2 N in all, on 1.37 nm², which makes 0.73 of the added species per nm².", "definition": "A binding energy is the energy that takes one electron out of that atom's core shell, with the other electrons relaxed and the nuclei held, as in the main line of an X-ray photoelectron spectrum (XPS). It counts from the clean face's vacuum level, with the substrate's own lines held where they are on the clean face, as spectra are aligned in practice. A measured spectrum counts from the sample's Fermi level, and so lies several eV lower, so it's the distances between the lines here, the substrate's included, that compare with one. A shift is this line less the other, so that a positive one is a higher binding energy. Its initial-state part is the change in the depth of the shell's Kohn–Sham level without a hole, and its final-state part is the rest, which is negative where the hole is better screened. Satellites, multiplets and vibrations are left out.", "method": "Plane-wave PAW DFT in VASP 6.6.1, in r²SCAN, HSE06 and PBEsol, all on that one structure, with a cutoff of 450 eV, real-space projectors, Gaussian smearing of 0.05 eV, the Γ point, and the Coulomb kernel cut off across the vacuum. The PAW files are Al_GW, O, Si_GW, H, C and N_GW. Each energy is the difference of two self-consistent total energies, with and without the hole (ΔSCF). The hole is spherical and has no spin, and the rest of the core is frozen. The runs have no spin. The electron leaves the slab. Our own classical correction turns the thin slab, with a hole in every cell, into a thick solid with one hole. It treats the hole as a charge in a layered dielectric (after Komsa and Pasquarello, Phys. Rev. Lett. 110, 095505, 2013), whose permittivity is the slab's own answer to a field in r²SCAN. With a hole the bands' fillings are held, with few or no empty bands, so VASP's warnings of too few bands and of their order are expected. The energy is minimised until a step gains under 3 meV, or for at most 16 steps (twice, if those still gain over 30), in PBEsol from the ground state's orbitals, and then in each other functional from the last one's. That aims at the state which grows out of the ground state, though where the hole pulls an empty level down, electrons can drift into it. Charges are Bader's, from critic2, and count the hole's own. They're only a rough guide to a shift, since a hole makes its atom's basin swell, and the border between two atoms of one element moves easily. So a species' gain of Bader electrons overstates what the hole draws from the slab, most of all where its atom is bonded to the surface. A bond here is a distance within about 0.4 Å of the sum of two covalent radii.", "scale": "The calculation gives only differences, so each functional is made to match one measured line of each element, which no shift depends on: Si 2p3/2 at 107.1 eV in SiH4 gas (our estimate from the 107.3 eV that Ozaki et al., 2016 give for Si 2p, which we take for the doublet's centre); N 1s at 405.52 eV in NH3 gas (as given by Jana and Herbert, 2023); C 1s at 290.84 eV in CH4 gas (as given by Wang and Chong, 2025); O 1s at 539.9 eV in H2O gas (as given by Ozaki et al., 2016); Al 2p3/2 at 72.7 eV from the Fermi level in aluminium (as given by Preobrajenski et al., 2021), with HSE06 made to match r²SCAN on AlCl3 gas instead. ", "known_errors": "Our lab check was on OH, water and small molecules on oxides, half of them on TiO₂. r²SCAN missed 14 measured shifts between two lines of one element in one sample by 0.30 eV on average, or 11% of their mean size (HSE06 by 0.31 eV and PBEsol by 0.29 eV), and by 1.1 at most, and had the right sign in 14 of the 14 of 0.2 eV or more. It missed 4 distances between lines of unlike elements by 0.34 eV on average, or 0.16% (HSE06 by 0.26 eV and PBEsol by 0.53 eV), and by 0.5 at most. That met our own marks. It had no case like this one, with such a species on this sort of substrate, so these values' errors may be larger. The scale of Al is set in a metallic crystal, and carries over to other materials less well. On such scales r²SCAN's binding energies of gases were off from measurements by -0.1 to +0.1 eV for Sn, -1.2 to -0.3 eV for Ti, -1.1 to -0.3 eV for Cr, +0.3 to +0.4 eV for Fe and +0.2 to +0.9 eV for Co (at most 0.3%), and no other element was tested. A distance between such a line and another element's has that error too, and shifts between like compounds should be surer. On the molecules by which we chose the PAW files, r²SCAN's shifts differed on average from those of all-electron PySCF, whose whole core relaxes, by 0.18 eV for Si (7%; 6 molecules; 0.11 eV in the final-state part alone), 0.04 eV for N (1%; 8 molecules; 0.02 eV in the final-state part alone), 0.05 eV for C (1%; 10 molecules; 0.03 eV in the final-state part alone), 0.03 eV for O (2%; 8 molecules; 0.05 eV in the final-state part alone) and 0.15 eV for Al (6%; 6 molecules; 0.09 eV in the final-state part alone). In tests on a few insulators and semiconductors, a line moved by 0.03 eV on average and 0.16 at most with the holes twice as far apart, at the same coverage (21 holes, in PBEsol); by 0.03 eV on average and 0.10 at most with a thicker slab (9 holes, in PBEsol); by 0.01 eV on average and 0.08 at most with a finer k-mesh (15 holes, in PBEsol); by 0.03 eV on average and 0.13 at most with a cutoff of 600 eV and exact projectors (9 holes, in r²SCAN). Between our thin slabs of one compound, the distance of the substrate's own lines from each other varies by up to about 0.4 eV (0.7 in SrTiO₃). No shift of a surface species from a free molecule was checked against measurements, and such a one also has the error of the face's vacuum level. The lines are for this coverage, and include the field of the species in the other cells. In three PBEsol tests outside metals, a quarter of the coverage moved a line by 0.14 to 0.37 eV, or 14 to 27% of the species' change to the vacuum level. A line also depends on its structure: bonds 0.02 Å shorter moved one molecule's Hf 4f by 0.22 eV.", "doubts_on_the_structure": ["It counts as whole, but has 1 Si–N bond stretched by over 18%, and so has gone part of the way to a reaction."], "substrate": {"about": "Its own lines are of a hole on one atom near the clean slab's middle, which is only 3 Å under its outermost atoms, moved by their initial-state shifts to the mean of that element's atoms there.", "binding_energy_eV": {"Al 2p3/2": {"r²SCAN": 78.69, "HSE06": 78.57, "PBEsol": 78.47}, "O 1s": {"r²SCAN": 535.34, "HSE06": 535.24, "PBEsol": 535.46}}, "electronic_permittivity_in_the_slab's_middle_in_r²SCAN": 3.2, "change_of_the_vacuum_level_from_the_clean_face's_in_r²SCAN_eV": -0.41}, "lines": [{"line": "Si 2p3/2", "atom": "Si1", "which_is": "Si in SiH2(NMe2)2, bonded to 2 H and 2 N, and to O of the surface", "atoms_like_it_with_itself": 1, "bond_lengths_ang": {"H": [1.48, 1.48], "N": [2.01, 2.04], "surface O": [1.73]}, "height_over_the_clean_face's_outermost_heavy_atom_ang": 2.0, "binding_energy_eV": {"r²SCAN": 106.57, "HSE06": 106.65, "PBEsol": 106.47}, "shifts": [{"from": "free SiH2(NMe2)2's Si bonded to 2 H and 2 N", "eV": {"r²SCAN": 0.23, "HSE06": 0.27, "PBEsol": 0.19}, "initial-state_part_in_r²SCAN_eV": 1.29, "final-state_part_in_r²SCAN_eV": -1.06}], "in_r²SCAN": {"bader_charge_without_and_with_the_hole_e": [2.85, 2.29], "species'_gain_of_bader_electrons_with_the_hole": 0.27, "correction_for_the_hole's_images_already_included_eV": 2.49}}, {"line": "N 1s", "atom": "N2", "which_is": "N in SiH2(NMe2)2, bonded to 2 C and Si, and to Al of the surface", "atoms_like_it_with_itself": 2, "bond_lengths_ang": {"C": [1.47, 1.47], "Si": [2.04], "surface Al": [1.87]}, "height_over_the_clean_face's_outermost_heavy_atom_ang": 2.3, "binding_energy_eV": {"r²SCAN": 403.74, "HSE06": 403.79, "PBEsol": 403.91}, "shifts": [{"from": "free SiH2(NMe2)2's N bonded to 2 C and Si", "eV": {"r²SCAN": -0.25, "HSE06": -0.24, "PBEsol": -0.24}, "initial-state_part_in_r²SCAN_eV": 0.71, "final-state_part_in_r²SCAN_eV": -0.96}], "in_r²SCAN": {"bader_charge_without_and_with_the_hole_e": [-1.53, -1.35], "species'_gain_of_bader_electrons_with_the_hole": 0.14, "range_of_the_like_atoms'_initial-state_shifts_from_this_one_eV": [0.0, 0.19], "correction_for_the_hole's_images_already_included_eV": 2.55}}, {"line": "C 1s", "atom": "C3", "which_is": "C in SiH2(NMe2)2, bonded to 3 H and N", "atoms_like_it_with_itself": 4, "bond_lengths_ang": {"H": [1.09, 1.09, 1.1], "N": [1.47]}, "height_over_the_clean_face's_outermost_heavy_atom_ang": 3.0, "binding_energy_eV": {"r²SCAN": 290.73, "HSE06": 290.76, "PBEsol": 290.71}, "shifts": [{"from": "free SiH2(NMe2)2's C bonded to 3 H and N", "eV": {"r²SCAN": -0.52, "HSE06": -0.51, "PBEsol": -0.52}, "initial-state_part_in_r²SCAN_eV": 0.33, "final-state_part_in_r²SCAN_eV": -0.85}], "in_r²SCAN": {"bader_charge_without_and_with_the_hole_e": [0.32, -0.78], "species'_gain_of_bader_electrons_with_the_hole": 0.09, "range_of_the_like_atoms'_initial-state_shifts_from_this_one_eV": [-0.04, 0.03], "correction_for_the_hole's_images_already_included_eV": 2.6}}, {"line": "O 1s", "atom": "O4", "which_is": "surface O bonded to 2 Al, and to Si of the species", "atoms_like_it_with_itself": 1, "bond_lengths_ang": {"Al": [1.85, 1.95], "species Si": [1.73]}, "height_over_the_clean_face's_outermost_heavy_atom_ang": 0.3, "binding_energy_eV": {"r²SCAN": 536.77, "HSE06": 536.69, "PBEsol": 536.83}, "shifts": [{"from": "the substrate's own line", "eV": {"r²SCAN": 1.43, "HSE06": 1.45, "PBEsol": 1.36}, "initial-state_part_in_r²SCAN_eV": 1.35, "final-state_part_in_r²SCAN_eV": 0.08}], "in_r²SCAN": {"bader_charge_without_and_with_the_hole_e": [-1.67, -0.97], "correction_for_the_hole's_images_already_included_eV": 2.33}}, {"line": "Al 2p3/2", "atom": "Al5", "which_is": "surface Al bonded to 3 O, and to N of the species", "atoms_like_it_with_itself": 1, "bond_lengths_ang": {"O": [1.73, 1.73, 1.74], "species N": [1.89]}, "height_over_the_clean_face's_outermost_heavy_atom_ang": 0.3, "binding_energy_eV": {"r²SCAN": 77.83, "HSE06": 77.75, "PBEsol": 77.74}, "shifts": [{"from": "the substrate's own line", "eV": {"r²SCAN": -0.86, "HSE06": -0.82, "PBEsol": -0.73}, "initial-state_part_in_r²SCAN_eV": -1.1, "final-state_part_in_r²SCAN_eV": 0.24}], "in_r²SCAN": {"bader_charge_without_and_with_the_hole_e": [2.46, 2.93], "correction_for_the_hole's_images_already_included_eV": 2.3}}, {"line": "Al 2p3/2", "atom": "Al6", "which_is": "surface Al bonded to 3 O, and to N of the species", "atoms_like_it_with_itself": 1, "bond_lengths_ang": {"O": [1.7, 1.71, 1.85], "species N": [1.87]}, "height_over_the_clean_face's_outermost_heavy_atom_ang": 0.4, "binding_energy_eV": {"r²SCAN": 78.38, "HSE06": 78.31, "PBEsol": 78.26}, "shifts": [{"from": "the substrate's own line", "eV": {"r²SCAN": -0.32, "HSE06": -0.26, "PBEsol": -0.21}, "initial-state_part_in_r²SCAN_eV": -0.56, "final-state_part_in_r²SCAN_eV": 0.24}], "in_r²SCAN": {"bader_charge_without_and_with_the_hole_e": [2.46, 2.92], "correction_for_the_hole's_images_already_included_eV": 2.33}}], "agreement_of_the_functionals": {"shifts_whose_sign_they_agree_on": 6, "shifts_whose_sign_they_disagree_on": 0, "their_mean_span": "0.07 eV, or 12% of the shifts' mean size"}, "clean_face's_top_atoms'_binding_energies_in_r²SCAN_eV": ["Al bonded to 3 O, 0.0 Å deep: 79.04", "O bonded to 3 Al, 0.1 Å deep: 535.48", "Al bonded to 6 O, 1.0 Å deep: 78.19", "Al bonded to 6 O, 1.3 Å deep: 78.65"], "structure": {"about": "In Å, with z along the outward normal. The atoms with lines are numbered, and the rest of the species and the slab's nearest atoms follow.", "cell_ang": [[12.576, 0.0, 0.0], [-6.288, 10.891, 0.0], [0.0, 0.0, 21.0]], "atoms": ["Si1 0.00 0.00 0.00", "N2 -1.90 0.66 0.34", "C3 -1.94 1.96 1.02", "O4 -0.36 0.22 -1.68", "Al5 2.47 -0.85 -1.66", "Al6 -2.12 0.77 -1.52", "H -0.44 -1.30 0.56", "H 0.46 1.24 0.67", "C 1.93 -1.96 0.84", "N 1.89 -0.67 0.13", "C 2.75 0.30 0.85", "H 1.37 -2.71 0.28", "H 2.97 -2.31 0.92", "H 1.51 -1.88 1.85", "H 3.76 -0.09 0.94", "H 2.79 1.24 0.29", "H 2.36 0.50 1.86", "C -2.75 -0.32 1.02", "H -3.79 0.05 1.07", "H -2.75 -1.26 0.48", "H -2.40 -0.49 2.05", "H -1.36 2.69 0.47", "H -1.54 1.88 2.04", "H -2.98 2.33 1.08", "O -2.26 2.35 -2.13", "O -3.25 -0.33 -2.16", "O 4.03 -1.43 -2.12", "O 2.23 0.78 -2.18", "O 1.19 -1.89 -2.22", "Al 0.71 1.22 -2.96", "Al -0.16 -1.46 -3.39", "O 0.31 2.75 -2.09", "O -1.33 -2.27 -2.13", "O 0.94 -0.22 -4.25", "O -0.69 1.66 -4.19", "O -4.89 1.67 -2.09", "Al -3.78 2.77 -2.98", "Al 1.62 -3.44 -2.99", "Al 5.17 -0.34 -2.96", "O 3.81 0.15 -4.28", "Al -2.87 -1.85 -2.98", "O 3.12 -3.86 -2.09", "O 2.72 -2.50 -4.29", "O 4.79 1.19 -2.10", "O -1.74 -0.92 -4.25", "O 3.18 3.22 -2.10", "O 0.49 -4.54 -2.12", "O -3.52 1.34 -4.28"]}, "run_times": ["the ground state of a slab in VASP, in PBEsol and then r²SCAN and then HSE06, with its answer to a field (161 atoms): 2,187 s on 16 vCPUs (AMD EPYC).", "a core hole of a slab in VASP, in PBEsol and then r²SCAN and then HSE06, 6 runs (161 atoms): 716 to 1,354 s each on 16 vCPUs (AMD EPYC, Intel Xeon)."]}